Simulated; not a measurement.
{"formula": "C14H18N4O4", "space_group": "P2_1/c", "property": "spin–orbit splittings at the band edges", "method": {"name": "r²SCAN with spin–orbit coupling", "program": "dft", "known_error": "In our tests on 11 semiconductors with no atom heavier than tellurium, r²SCAN's split-off energies were typically 5% under the measured ones (in Carrier and Wei, arXiv:cond-mat/0403409), while its gaps are usually too narrow, and its spin splittings have had only one test against measurement (Sakano et al., arXiv:1205.3005)."}, "notes": ["The bands, and so the gap, were made self-consistent with spin–orbit coupling, with no atom moved.", "The crystal has an inversion, which with time reversal keeps every level twofold, so no band's spins are split.", "Coordinates of k are in the reciprocal axes of the conventional cell.", "The remaining notes are on the crystal's structure and ground state.", "In a crystal of molecules, the gap in r²SCAN+rVV10 was typically 35 to 45% narrower than by G₀W₀ in our tests."], "structure": {"cell": {"a": 6.249, "b": 16.688, "c": 6.55, "beta": 101.67}, "sites": [["C", "4e", 0.0234, 0.1377, 0.2372], ["C", "4e", 0.0986, 0.2221, 0.7359], ["C", "4e", 0.125, 0.7083, 0.8198], ["C", "4e", 0.1743, 0.1997, 0.265], ["C", "4e", 0.2213, 0.6254, 0.8506], ["C", "4e", 0.2626, 0.725, 0.3459], ["C", "4e", 0.3907, 0.0205, 0.9648], ["H", "4e", 0.0769, 0.0758, 0.2626], ["H", "4e", 0.1646, 0.0377, 0.6915], ["H", "4e", 0.2125, 0.1724, 0.7553], ["H", "4e", 0.2661, 0.507, 0.5374], ["H", "4e", 0.3134, 0.5463, 0.1966], ["H", "4e", 0.3464, 0.1861, 0.3162], ["H", "4e", 0.4043, 0.084, 1.005], ["H", "4e", 0.4377, 0.7344, 0.3909], ["H", "4e", 0.4294, 0.0453, 0.6619], ["O", "4e", 0.0952, 0.5659, 0.8207], ["O", "4e", 0.4263, 0.6209, 0.9067], ["N", "4e", 0.1928, 0.6496, 0.3178], ["N", "4e", 0.3214, 0.0134, 0.7362]], "relaxed_in": "r²SCAN+rVV10", "starting_structure": "a measured one from the Crystallography Open Database"}, "values": {"r²SCAN_gap_without_the_coupling_eV": 3.86, "r²SCAN_gap_with_the_coupling_eV": 3.86, "valence_top_at": "near k = (0.38, 0, 0.42)", "conduction_bottom_at": "near k = (0.5, 0, −0.17)", "valence_spin_splitting_meV": 0, "valence_spin_splitting_coefficient_α_eV_Å": 0, "conduction_spin_splitting_meV": 0, "conduction_spin_splitting_coefficient_α_eV_Å": 0}, "ground_state": {"method": "r²SCAN+rVV10", "program": "dft", "energy_above_hull_meV_per_atom": 159, "magnetic_order": "none"}, "notes_on_the_results": {"notes": ["Without the coupling, neither edge is a threefold level that lies clear of the other bands, so no split-off energy is given.", "The remaining notes are on the crystal's structure and ground state.", "Its volume ends 5% smaller than in the measured structure from which it began. The calculation leaves out thermal and zero-point expansion."]}, "run_times": {"this_property": ["r²SCAN single point, 2 runs (80 atoms): 13 s (16 k-points) and 27 s (64 k-points) on 16 vCPUs.", "r²SCAN single point with band energies, 3 runs (80 atoms, 16 k-points): from 14 s (bands at 17 k-points) to 38 s (bands at 49 k-points) on 16 vCPUs (Intel Xeon), summing to 69 s.", "r²SCAN+SOC single point with band energies (80 atoms, 16 k-points, with a search for the band edges over many further k-points): 52 s on 16 vCPUs (Intel Xeon).", "Together these used 43 vCPU-minutes."]}}